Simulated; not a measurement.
{"subject": "Diffusion of Si along the coincidence interface of Mo(110) with TiN(001)", "series": ["Solutes and the host's own atoms diffusing along the coincidence interface of Mo(110) with TiN(001), in which the moving element changes", "Diffusion of Si along interfaces of Mo (bcc), in which the liner or cap changes"], "method": "Plane-wave PAW r²SCAN, at a cutoff of 510 eV, with no spin–orbit coupling, zero-point energy, tunnelling or entropy. The periodic cell has 150 sites and one defect, 8.2 Å from its images. Its size is fixed, as are the atoms at its second interface, 13.4 Å away through the Mo and 8.8 Å on the other side. The perfect crystal's cell has 128 sites, and meshes that are about as dense. A learned potential proposed the defect's forms and the hops between them, some of several atoms at once, from 4.5 Å into the Mo, where heights are negative, to 1.0 Å beyond the interface. The guest wasn't tried on the sites of the TiN or inside that, where it may lie lower. An optimiser of ours then relaxed on r²SCAN's forces the forms that might be lowest, and the forms and saddles of the lowest routes, aiming at 0.03 eV/Å, on 5 k-points and with a Gaussian smearing of 0.25 eV. Those runs had no spin. Hops in which atoms pass from site to site in a ring round the cell were left out. Each relaxed hop was traced from end to end, in steps that move no atom by more than about 1 Å, so a short one may have no points but its ends and its top. No frequencies were calculated. Each energy is a single point on 30 k-points, with a search for lower electronic states, extrapolated from a smearing of 0.15 eV. There the program solves a few k-points and interpolates to the rest, and the search's trials take a coarser mesh. The other methods are such single points on r²SCAN's deciding structures, on 30 k-points, scaled to their own volume of Mo: PBEsol (480 eV, lengths × 0.9932) and RPBE (480 eV, lengths × 1.008). Lengths, charges and moments are r²SCAN's. A route is a chain of hops that carries Si on without end, at least partly along the named direction, and its migration barrier is its highest point over that defect's lowest form. A guest and its vacancy or extra atom travel together, within about half the cell's width, so routes on which they part are left out. Each activation energy counts from the lowest state in its own cell, so where the interface binds the mover it can have a higher one than the crystal and still carry more. An activation energy adds the cost of forming that defect from the lowest state of Si in the same cell, with the host's atoms taken from or given to the perfect crystal.", "known_errors": "In random cases without a gap, a second search, twice as hard and on another potential, changed the easiest direction's value by 0.03 eV on average (2% of the mean value), and by over 0.1 eV in 4 of 32, and the other direction's by 0.02 eV on average (1% of the mean value), and by over 0.1 eV in 3 of 32. In tests, mostly of metals' grain boundaries, a new search in a cell of about twice the area changed the easiest direction's value by 0.15 eV on average (8% of the mean value), and by over 0.1 eV in 7 of 12, and the other direction's by 0.13 eV on average (6% of the mean value), and by over 0.1 eV in 3 of 11. One ordered boundary or interface at 0 K isn't a real one, which is more disordered and has many routes.", "lab_check": "This sort missed its lab check, of activation energies along wires' interfaces. Differences between liners or caps were off by 0.39 eV, or 128% of their measured size. Real liners and caps are often amorphous, and ours are crystals.", "clean_interface": {"method": "r²SCAN", "surface_cells_of_wire_and_partner": [12, 10], "angle_between_their_shortest_lattice_vectors_deg": 26.2, "wire_strain_percent": 0, "partner_principal_strains_percent": [-1.9, -4.1], "wire_thickness_A": 13.4, "partner_thickness_A": 8.8, "wire_atoms_in_a_full_layer": 12, "wire_atoms_added_at_the_interface": -2, "wires_outer_layers": [{"atoms": 10, "spacing_from_the_partners_first_layer_A": 2.15}], "pairs_across_the_interface": {"Mo-N": {"shortest_A": 2.19, "within_2.7_A": {"pairs_per_nm2": 11.9, "mean_A": 2.21}}, "Mo-Ti": {"shortest_A": 2.7, "within_3.77_A": {"pairs_per_nm2": 47.5, "mean_A": 2.96}}}, "work_of_parting_one_layer_within_the_wire_J_m2": 5.0, "found_by": "learned potentials' searches over translations and the number of the wire's atoms, with the lowest forms relaxed in r²SCAN. The orientation and termination were chosen, and the interface was kept sharp."}, "in_the_perfect_crystal": [{"defect": "Si on a site", "searched": {"PET-MAD": {"starts": 5, "forms": 1}, "r²SCAN": {"forms": 1}}, "forms": [{"form": "A", "Si": {"neighbours_A": {"Mo": [2.73, 2.74, 2.74, 2.74, 2.74, 2.74, 2.74, 2.74, 3.11, 3.11, 3.11, 3.11, 3.11, 3.11]}, "next_atom_beyond_those_A": 4.46, "Voronoi_volume_A3": 15.6, "from_the_nearest_Mo_site_A": 0.0, "Bader_charge_e": -0.56}, "over_the_lowest_form_eV": {"r²SCAN": 0.0}}], "lowest_form_over_the_lowest_state_of_Si_here_eV": {"r²SCAN": 0.0, "PBEsol": 0.0, "RPBE": 0.0}}, {"defect": "Si in place of Mo, with one Mo vacancy", "searched": {"PET-MAD": {"starts": 25, "forms": 6, "paths": 15}, "r²SCAN": {"forms": 2, "paths": 2}}, "forms": [{"form": "A", "Si": {"neighbours_A": {"Mo": [2.7, 2.7, 2.7, 2.76, 2.76, 2.76, 2.83, 3.02, 3.02, 3.02, 3.18, 3.18, 3.18]}, "next_atom_beyond_those_A": 4.35, "Voronoi_volume_A3": 17.2, "from_the_nearest_Mo_site_A": 0.11, "Bader_charge_e": -0.55}, "emptiest_Mo_site_before_it_was_emptied": {"neighbours_A": {"Mo": [2.73, 2.73, 2.73, 2.73, 2.73, 2.73, 2.73, 2.73, 3.15, 3.15, 3.15, 3.15, 3.15, 3.15]}, "next_atom_beyond_those_A": 4.46, "Voronoi_volume_A3": 15.6}, "nearest_atom_to_that_site_now_A": 2.62, "Si_to_that_A": 2.62, "over_the_lowest_form_eV": {"r²SCAN": 0.0}}, {"form": "B", "Si": {"neighbours_A": {"Mo": [2.72, 2.72, 2.72, 2.72, 2.74, 2.74, 2.74, 2.74, 3.1, 3.1, 3.1, 3.1, 3.13]}, "next_atom_beyond_those_A": 4.42, "Voronoi_volume_A3": 15.8, "from_the_nearest_Mo_site_A": 0.01, "Bader_charge_e": -0.62}, "emptiest_Mo_site_before_it_was_emptied": {"neighbours_A": {"Mo": [2.73, 2.73, 2.73, 2.73, 2.73, 2.73, 2.73, 2.73, 3.15, 3.15, 3.15, 3.15, 3.15, 3.15]}, "next_atom_beyond_those_A": 4.46, "Voronoi_volume_A3": 15.6}, "nearest_atom_to_that_site_now_A": 2.71, "Si_to_that_A": 3.14, "over_the_lowest_form_eV": {"r²SCAN": 0.19}}], "lowest_form_over_the_lowest_state_of_Si_here_eV": {"r²SCAN": 2.87, "PBEsol": 2.83, "RPBE": 2.6}, "main_hops": [{"hop": 1, "between_forms": ["A", "A"], "atoms_that_move_A": [["Si", 2.51]], "Si_at_the_top": {"neighbours_A": {"Mo": [2.61, 2.61, 2.61, 2.61, 2.61, 2.61]}, "next_atom_beyond_those_A": 3.41, "Voronoi_volume_A3": 18.9, "Bader_charge_e": -0.37}, "top_over_its_two_ends_eV": {"r²SCAN": [0.58, 0.58]}, "top_over_the_lowest_form_eV": {"r²SCAN": 0.58}}, {"hop": 2, "between_forms": ["A", "B"], "atoms_that_move_A": [["Mo", 2.66]], "Mo_at_the_top": {"neighbours_A": {"Mo": [2.62, 2.62, 2.69, 2.72, 2.72], "Si": [2.66]}, "next_atom_beyond_those_A": 3.2, "Voronoi_volume_A3": 19.2, "Bader_charge_e": 0.17}, "top_over_its_two_ends_eV": {"r²SCAN": [1.37, 1.17]}, "top_over_the_lowest_form_eV": {"r²SCAN": 1.37}}], "lowest_route_in_any_direction": {"hops_in_a_repeat": 5, "repeat_A": 2.74, "highest_hop": 2, "migration_barrier_eV": {"r²SCAN": 1.37, "PBEsol": 1.24, "RPBE": 1.19}}}, {"defect": "Si as an interstitial, or on a site beside an interstitial Mo atom", "not_calculated": "The learned potential put this defect's forms, and any routes that it found, over 1 eV above another's."}], "at_the_interface": [{"defect": "Si on a site", "searched": {"PET-MAD": {"starts": 27, "forms": 11}, "r²SCAN": {"forms": 3}}, "forms": [{"form": "A", "Si": {"height_A": -3.35, "neighbours_A": {"Mo": [2.61, 2.65, 2.68, 2.69, 2.72, 2.73, 2.74, 2.74, 3.05, 3.07, 3.15, 3.21]}, "next_atom_beyond_those_A": 3.73, "Voronoi_volume_A3": 15.9, "from_the_nearest_Mo_site_A": 0.12, "Bader_charge_e": -0.55}, "over_the_lowest_form_eV": {"r²SCAN": 0.0}}, {"form": "B", "Si": {"height_A": -3.46, "neighbours_A": {"Mo": [2.57, 2.6, 2.61, 2.65, 2.71, 2.75, 2.76, 2.95, 2.98, 3.0, 3.1, 3.11]}, "next_atom_beyond_those_A": 3.54, "Voronoi_volume_A3": 15.2, "from_the_nearest_Mo_site_A": 0.18, "Bader_charge_e": -0.63}, "over_the_lowest_form_eV": {"r²SCAN": 0.09}}], "lowest_form_over_the_lowest_state_of_Si_here_eV": {"r²SCAN": 1.13, "PBEsol": 1.14, "RPBE": 1.05}}, {"defect": "Si in place of Mo, with one Mo vacancy", "not_calculated": "The learned potential put this defect's forms, and any routes that it found, over 1 eV above another's."}, {"defect": "Si as an interstitial, or on a site beside an interstitial Mo atom", "searched": {"PET-MAD": {"starts": 264, "forms": 53, "paths": 623}, "r²SCAN": {"forms": 12, "paths": 11, "further_tops_looked_at": 16}}, "forms": [{"form": "A", "Si": {"height_A": -1.68, "neighbours_A": {"Mo": [2.43, 2.43, 2.44, 2.44, 2.52, 2.52, 2.75, 2.75], "Ti": [2.54]}, "next_atom_beyond_those_A": 3.42, "Voronoi_volume_A3": 12.7, "from_the_nearest_Mo_site_A": 2.15, "Bader_charge_e": -0.84}, "over_the_lowest_form_eV": {"r²SCAN": 0.0}}, {"form": "B", "Si": {"height_A": -1.64, "neighbours_A": {"Mo": [2.37, 2.39, 2.47, 2.48, 2.48, 2.54, 2.55], "Ti": [2.54]}, "next_atom_beyond_those_A": 3.12, "Voronoi_volume_A3": 12.6, "from_the_nearest_Mo_site_A": 1.47, "Bader_charge_e": -0.78}, "host_atoms_well_off_their_sites": 1, "over_the_lowest_form_eV": {"r²SCAN": 1.11}}, {"form": "C", "Si": {"height_A": -1.51, "neighbours_A": {"Mo": [2.41, 2.45, 2.52, 2.54, 2.67, 2.79], "Ti": [2.62]}, "next_atom_beyond_those_A": 3.05, "Voronoi_volume_A3": 14.3, "from_the_nearest_Mo_site_A": 1.12, "Bader_charge_e": -0.61}, "Mo_atom_farthest_off_a_site": {"height_A": -1.4, "neighbours_A": {"Si": [2.45], "Mo": [2.54, 2.55, 2.58, 2.62, 2.67], "Ti": [2.61]}, "next_atom_beyond_those_A": 2.95, "Voronoi_volume_A3": 14.7, "from_the_nearest_Mo_site_A": 1.61}, "Si_to_that_A": 2.45, "host_atoms_well_off_their_sites": 1, "over_the_lowest_form_eV": {"r²SCAN": 2.27}}, {"form": "D", "Si": {"height_A": -1.55, "neighbours_A": {"Mo": [2.42, 2.46, 2.48, 2.55], "Ti": [2.56]}, "next_atom_beyond_those_A": 2.84, "Voronoi_volume_A3": 14.9, "from_the_nearest_Mo_site_A": 0.97, "Bader_charge_e": -0.59}, "Mo_atom_farthest_off_a_site": {"height_A": -1.47, "neighbours_A": {"Si": [2.48], "Mo": [2.5, 2.56, 2.56, 2.58, 2.62], "Ti": [2.61]}, "next_atom_beyond_those_A": 2.98, "Voronoi_volume_A3": 14.8, "from_the_nearest_Mo_site_A": 1.95}, "Si_to_that_A": 2.48, "host_atoms_well_off_their_sites": 1, "over_the_lowest_form_eV": {"r²SCAN": 2.37}}, {"form": "E", "Si": {"height_A": -1.59, "neighbours_A": {"Mo": [2.31, 2.35, 2.41, 2.45, 2.5, 2.55], "Ti": [2.52]}, "next_atom_beyond_those_A": 2.94, "Voronoi_volume_A3": 12.8, "from_the_nearest_Mo_site_A": 1.65, "Bader_charge_e": -0.58}, "over_the_lowest_form_eV": {"r²SCAN": 2.42}}], "lowest_form_over_the_lowest_state_of_Si_here_eV": {"r²SCAN": 0.0, "PBEsol": 0.0, "RPBE": 0.0}, "main_hops": [{"hop": 1, "between_forms": ["C", "B"], "atoms_that_move_A": [["Si", 2.91], ["Mo", 1.83], ["Mo", 1.14]], "Si_at_the_top": {"height_A": -1.32, "neighbours_A": {"Mo": [2.41, 2.42, 2.58, 2.72, 2.78], "Ti": [2.69], "N": [2.74]}, "next_atom_beyond_those_A": 3.04, "Voronoi_volume_A3": 15.7, "Bader_charge_e": -0.45}, "top_over_its_two_ends_eV": {"r²SCAN": [0.87, 2.02]}, "top_over_the_lowest_form_eV": {"r²SCAN": 3.13}}, {"hop": 2, "between_forms": ["D", "E"], "atoms_that_move_A": [["Si", 2.19], ["Mo", 1.93]], "Si_at_the_top": {"height_A": -1.48, "neighbours_A": {"Mo": [2.32, 2.34, 2.37, 2.6, 2.71, 2.73], "Ti": [2.59]}, "next_atom_beyond_those_A": 3.0, "Voronoi_volume_A3": 14.0, "Bader_charge_e": -0.34}, "top_over_its_two_ends_eV": {"r²SCAN": [1.0, 0.94]}, "top_over_the_lowest_form_eV": {"r²SCAN": 3.37}}], "lowest_route_along_[-111]": {"hops_in_a_repeat": 4, "repeat_A": {"[-111]": 8.19, "[1-12]": 0.0}, "highest_hop": 1, "migration_barrier_eV": {"r²SCAN": 3.13, "PBEsol": 3.04, "RPBE": 2.83}}, "lowest_route_along_[1-12]": {"hops_in_a_repeat": 12, "repeat_A": {"[-111]": 1.82, "[1-12]": 10.29}, "highest_hop": 2, "migration_barrier_eV": {"r²SCAN": 3.37, "PBEsol": 3.24, "RPBE": 3.07}}}], "result": {"in the perfect crystal": {"carried_in_r²SCAN_by": "Si in place of Mo, with one Mo vacancy", "activation_energy_eV": {"r²SCAN": 4.24, "PBEsol": 4.08, "RPBE": 3.79}}, "along [-111]": {"carried_in_r²SCAN_by": "Si as an interstitial, or on a site beside an interstitial Mo atom", "activation_energy_eV": {"r²SCAN": 3.13, "PBEsol": 3.04, "RPBE": 2.83}}, "along [1-12]": {"carried_in_r²SCAN_by": "Si as an interstitial, or on a site beside an interstitial Mo atom", "activation_energy_eV": {"r²SCAN": 3.37, "PBEsol": 3.24, "RPBE": 3.07}}, "segregation_energy_eV_negative_if_bound": {"r²SCAN": -1.51, "PBEsol": -1.49, "RPBE": -1.43}, "easiest_top_over_the_lowest_state_in_the_perfect_crystal_eV": {"r²SCAN": 1.62, "PBEsol": 1.54, "RPBE": 1.39}, "easiest_direction_less_the_perfect_crystal_eV": {"r²SCAN": -1.1, "PBEsol": -1.04, "RPBE": -0.97}, "agreement": "The methods agree on the sign. In r²SCAN, PBEsol and RPBE the activation energy is lower along the interface. They span 0.13 eV, or 12% of the largest.", "with_the_segregation_energy_counted": {"about": "That difference plus the segregation energy is the change in the activation energy of the flux of Si, while it's dilute and in equilibrium with the perfect crystal. A strongly bound one soon fills its sites, and then gains less.", "easiest_direction_less_the_perfect_crystal_eV": {"r²SCAN": -2.62, "PBEsol": -2.53, "RPBE": -2.4}, "agreement": "The methods agree on the sign. In r²SCAN, PBEsol and RPBE that flux has a lower activation energy along the interface. They span 0.22 eV, or 8% of the largest."}, "log10_rates": {"about": "The common logarithm of (kT/h) exp(−E/kT), per second, with that activation energy as E. The prefactor is assumed, and entropies and correlation are left out, so it may be off by a few powers of ten.", "at_100_C": {"easiest direction": {"r²SCAN": -29.4, "PBEsol": -28.2, "RPBE": -25.3, "spread": 4.1}, "perfect crystal": {"r²SCAN": -44.4, "PBEsol": -42.2, "RPBE": -38.3, "spread": 6.1}}, "at_400_C": {"easiest direction": {"r²SCAN": -10.3, "PBEsol": -9.6, "RPBE": -8.0, "spread": 2.3}, "perfect crystal": {"r²SCAN": -18.6, "PBEsol": -17.4, "RPBE": -15.2, "spread": 3.4}}}}, "structures": {"of": "Si as an interstitial, or on a site beside an interstitial Mo atom, at the interface, relaxed in r²SCAN", "cell_A": [[8.1857, 0.0, 0.0], [1.819, 10.29, 0.0], [0.0, 0.0, 22.2019]], "interface_at_z_A": 11.1, "symbols": "Ti N Ti N Ti N Ti N Ti N Ti N Ti N Ti N Ti N Ti N Mo Mo Mo Mo Mo Mo Mo Mo Mo Mo Mo Mo Ti N Ti N Ti N Ti N Ti N Ti N Ti N Ti N Ti N Ti N Ti N Ti N Ti N Ti N Ti N Ti N Ti N Ti N Ti N Ti N Ti N Ti N Ti N Ti N Ti N Ti N Ti N Ti N Ti N Ti N Mo Mo Mo Mo Mo Mo Mo Mo Mo Mo Mo Mo Mo Mo Mo Mo Mo Mo Mo Mo Mo Mo Mo Mo Mo Mo Mo Mo Mo Mo Mo Mo Mo Mo Mo Mo Mo Mo Mo Mo Mo Mo Mo Mo Mo Mo Mo Mo Mo Mo Mo Mo Mo Mo Mo Mo Mo Mo Si", "lowest_form_A": [[1.99, 4.15, 18.68], [8.09, 4.12, 18.71], [8.17, 2.11, 18.73], [6.09, 2.06, 18.51], [6.17, 0.06, 18.63], [4.09, 0.01, 18.45], [1.83, 8.19, 18.73], [7.98, 8.29, 18.67], [8.01, 6.15, 18.68], [5.99, 6.21, 18.71], [6.02, 4.1, 18.63], [4.01, 4.09, 18.71], [4.03, 2.01, 18.58], [2.02, 2.01, 18.67], [3.83, 10.24, 18.63], [8.18, 0.01, 18.63], [5.96, 8.29, 18.58], [3.91, 8.24, 18.51], [3.98, 6.2, 18.63], [1.91, 6.19, 18.71], [7.68, 1.22, 21.23], [2.3, 1.41, 21.02], [1.3, 3.85, 21.28], [8.7, 6.45, 21.28], [5.03, 1.29, 21.18], [4.08, 3.93, 20.91], [3.11, 6.45, 21.2], [2.32, 9.08, 21.23], [6.89, 3.86, 21.2], [5.91, 6.38, 20.91], [4.97, 9.02, 21.18], [7.7, 8.9, 21.02], [8.1, 4.11, 12.25], [6.04, 4.1, 12.26], [6.1, 2.07, 12.15], [4.02, 2.06, 12.2], [4.09, 0.0, 11.96], [2.03, -0.0, 12.15], [8.02, 8.22, 12.18], [5.98, 8.24, 12.2], [6.01, 6.15, 12.26], [3.96, 6.2, 12.26], [3.99, 4.15, 12.26], [1.96, 4.15, 12.3], [1.98, 2.09, 12.18], [8.14, 2.08, 12.21], [8.18, 0.01, 12.17], [6.15, 0.01, 12.15], [3.9, 8.23, 12.14], [1.86, 8.22, 12.21], [1.9, 6.19, 12.25], [8.04, 6.16, 12.29], [6.04, 4.11, 14.36], [4.0, 4.12, 14.38], [4.04, 2.05, 14.31], [2.0, 2.06, 14.33], [2.04, -0.0, 14.29], [8.18, 0.01, 14.3], [5.96, 8.25, 14.3], [3.91, 8.24, 14.29], [3.96, 6.19, 14.36], [1.91, 6.18, 14.38], [1.96, 4.13, 14.39], [8.09, 4.12, 14.38], [8.14, 2.06, 14.32], [6.09, 2.06, 14.29], [6.14, 0.01, 14.29], [4.09, 0.01, 14.23], [1.86, 8.24, 14.32], [8.0, 8.24, 14.33], [8.04, 6.18, 14.39], [6.0, 6.18, 14.38], [3.99, 4.11, 16.53], [1.95, 4.12, 16.54], [1.99, 2.05, 16.51], [8.14, 2.06, 16.5], [8.18, 0.01, 16.48], [6.14, 0.01, 16.45], [3.9, 8.25, 16.46], [1.86, 8.24, 16.5], [1.9, 6.19, 16.52], [8.05, 6.18, 16.54], [8.1, 4.11, 16.52], [6.05, 4.12, 16.51], [6.1, 2.05, 16.46], [4.04, 2.06, 16.46], [4.09, 0.01, 16.45], [2.04, 0.01, 16.45], [8.01, 8.25, 16.51], [5.95, 8.24, 16.45], [6.0, 6.19, 16.53], [3.95, 6.18, 16.51], [8.63, 10.26, 1.15], [1.37, 0.05, 1.15], [0.46, 2.56, 1.16], [7.7, 5.16, 1.15], [4.09, 0.01, 1.06], [3.18, 2.61, 1.1], [2.3, 5.15, 1.15], [9.54, 7.75, 1.17], [5.88, 2.58, 1.09], [5.0, 5.15, 1.08], [4.12, 7.72, 1.09], [6.82, 7.7, 1.1], [7.71, 9.02, 3.34], [2.28, 9.01, 3.35], [7.72, 1.29, 3.35], [6.81, 3.87, 3.34], [5.0, 9.01, 3.34], [2.29, 1.29, 3.34], [1.36, 3.86, 3.35], [8.64, 6.44, 3.36], [5.0, 1.3, 3.34], [4.1, 3.87, 3.34], [3.18, 6.43, 3.34], [5.9, 6.44, 3.34], [6.82, 7.7, 5.57], [9.52, 7.73, 5.56], [6.82, 0.0, 5.56], [5.92, 2.6, 5.54], [4.08, 7.71, 5.54], [1.36, 0.01, 5.56], [0.47, 2.58, 5.56], [7.72, 5.15, 5.57], [4.09, 0.01, 5.54], [3.18, 2.6, 5.57], [2.27, 5.15, 5.57], [5.0, 5.15, 5.59], [5.89, 6.4, 7.83], [8.64, 6.48, 7.8], [7.7, 9.01, 7.78], [5.08, 1.39, 7.67], [3.09, 6.41, 7.77], [2.26, 9.03, 7.79], [7.74, 1.28, 7.79], [6.91, 3.9, 7.77], [4.92, 8.91, 7.67], [2.3, 1.3, 7.78], [1.36, 3.82, 7.8], [4.11, 3.91, 7.83], [5.79, 4.06, 10.1], [7.9, 5.74, 10.13], [6.29, 7.99, 10.09], [2.1, 4.56, 10.13], [1.62, 7.89, 10.01], [6.54, 0.09, 9.99], [4.2, 6.24, 10.1], [3.46, 10.22, 9.99], [8.39, 2.41, 10.01], [3.72, 2.31, 10.1], [5.91, 10.3, 9.42]], "top_of_the_easiest_route_A": [[1.99, 4.15, 18.68], [8.09, 4.12, 18.71], [8.17, 2.11, 18.73], [6.09, 2.06, 18.51], [6.17, 0.06, 18.63], [4.09, 0.01, 18.45], [1.83, 8.19, 18.73], [7.98, 8.29, 18.67], [8.01, 6.15, 18.68], [5.99, 6.21, 18.71], [6.02, 4.1, 18.63], [4.01, 4.09, 18.71], [4.03, 2.01, 18.58], [2.02, 2.01, 18.67], [3.83, 10.24, 18.63], [8.18, 0.01, 18.63], [5.96, 8.29, 18.58], [3.91, 8.24, 18.51], [3.98, 6.2, 18.63], [1.91, 6.19, 18.71], [7.68, 1.22, 21.23], [2.3, 1.41, 21.02], [1.3, 3.85, 21.28], [8.7, 6.45, 21.28], [5.03, 1.29, 21.18], [4.08, 3.93, 20.91], [3.11, 6.45, 21.2], [2.32, 9.08, 21.23], [6.89, 3.86, 21.2], [5.91, 6.38, 20.91], [4.97, 9.02, 21.18], [7.7, 8.9, 21.02], [8.11, 4.25, 12.08], [6.09, 4.2, 12.41], [6.22, 2.15, 12.25], [4.14, 2.17, 11.8], [4.15, 0.16, 12.02], [2.1, 0.08, 12.17], [8.06, 8.35, 12.3], [6.0, 8.36, 12.27], [6.04, 6.2, 12.26], [4.01, 6.24, 12.26], [4.08, 4.19, 12.0], [2.0, 4.23, 12.23], [2.02, 2.16, 12.2], [8.22, 2.16, 12.19], [8.25, 0.07, 12.16], [6.21, 0.09, 12.18], [3.97, 8.3, 12.24], [1.93, 8.29, 12.27], [1.96, 6.24, 12.27], [8.08, 6.29, 12.33], [6.07, 4.17, 14.42], [4.03, 4.17, 14.34], [4.08, 2.13, 14.34], [2.05, 2.13, 14.32], [2.09, 0.07, 14.29], [8.23, 0.07, 14.32], [5.98, 8.32, 14.33], [3.95, 8.29, 14.33], [4.0, 6.21, 14.35], [1.94, 6.24, 14.38], [1.99, 4.18, 14.35], [8.14, 4.18, 14.36], [8.19, 2.13, 14.32], [6.13, 2.12, 14.32], [6.18, 0.07, 14.32], [4.13, 0.08, 14.25], [1.91, 8.29, 14.36], [8.04, 8.29, 14.38], [8.07, 6.23, 14.39], [6.03, 6.24, 14.39], [4.01, 4.14, 16.56], [1.97, 4.14, 16.53], [2.01, 2.08, 16.48], [8.16, 2.09, 16.5], [8.21, 0.04, 16.51], [6.16, 0.03, 16.47], [3.92, 8.28, 16.46], [1.88, 8.27, 16.52], [1.92, 6.21, 16.52], [8.07, 6.21, 16.55], [8.12, 4.14, 16.54], [6.07, 4.15, 16.53], [6.12, 2.08, 16.45], [4.06, 2.09, 16.45], [4.11, 0.03, 16.45], [2.06, 0.04, 16.45], [8.03, 8.28, 16.51], [5.97, 8.27, 16.47], [6.02, 6.21, 16.55], [3.97, 6.2, 16.51], [8.59, 10.19, 1.14], [1.33, -0.01, 1.16], [0.42, 2.5, 1.16], [7.66, 5.11, 1.14], [4.06, -0.05, 1.05], [3.14, 2.55, 1.09], [2.27, 5.1, 1.14], [9.51, 7.69, 1.16], [5.84, 2.53, 1.08], [4.96, 5.1, 1.08], [4.08, 7.67, 1.09], [6.79, 7.64, 1.1], [7.64, 8.9, 3.32], [2.22, 8.9, 3.34], [7.64, 1.19, 3.33], [6.74, 3.77, 3.32], [4.94, 8.9, 3.34], [2.22, 1.19, 3.32], [1.3, 3.76, 3.34], [8.57, 6.34, 3.35], [4.92, 1.19, 3.32], [4.03, 3.76, 3.33], [3.12, 6.34, 3.34], [5.83, 6.34, 3.33], [6.72, 7.56, 5.59], [9.43, 7.57, 5.55], [6.7, -0.16, 5.54], [5.78, 2.39, 5.52], [4.0, 7.56, 5.55], [1.25, -0.15, 5.53], [0.36, 2.42, 5.51], [7.62, 5.0, 5.51], [3.99, -0.16, 5.54], [3.08, 2.44, 5.55], [2.18, 5.0, 5.53], [4.89, 5.01, 5.55], [5.84, 6.28, 7.85], [8.57, 6.18, 7.77], [7.6, 8.78, 7.84], [4.83, 1.01, 7.76], [3.02, 6.23, 7.76], [2.15, 8.88, 7.72], [7.59, 1.07, 7.76], [6.66, 3.6, 7.6], [4.8, 8.77, 7.8], [2.12, 1.11, 7.7], [1.18, 3.65, 7.74], [3.93, 3.74, 7.76], [5.56, 2.31, 9.73], [7.85, 6.7, 10.25], [5.98, 8.41, 10.15], [1.88, 4.74, 9.98], [1.96, 7.94, 10.1], [6.59, -0.2, 9.98], [4.22, 6.34, 10.1], [3.57, 10.11, 9.99], [8.31, 2.3, 10.01], [3.03, 2.35, 9.76], [6.76, 4.6, 9.78]]}, "run_times": ["search for forms and paths on the learned potential PET-MAD, 21 runs (127 to 151 atoms): 2 to 3,195 s each on 8 vCPUs (AMD EPYC, Intel Xeon).", "search for forms and paths on the learned potential PET-MAD, 2 runs (149 to 151 atoms): 5,191 to 6,001 s each on 16 vCPUs (AMD EPYC).", "force constants on the learned potential PET-MAD, from which DFT's optimiser starts, 12 runs (150 to 151 atoms): 42 to 298 s each on 8 vCPUs (AMD EPYC, Intel Xeon).", "r²SCAN relaxations of forms, paths and saddles in the DFT code, 18 runs (150 to 151 atoms): 11 to 267 s each on one H100.", "r²SCAN single point, with a search for lower electronic states, in the DFT code, 14 runs (127 to 151 atoms): 34 to 53 s each on one H100.", "PBEsol stresses of the perfect crystal, for its lattice, in the DFT code (1 atoms): 5 s on 16 vCPUs (AMD EPYC).", "PBEsol single point, with a search for lower electronic states, in the DFT code, 7 runs (127 to 151 atoms): 25 to 44 s each on one H100.", "RPBE stresses of the perfect crystal, for its lattice, in the DFT code (1 atoms): 4 s on 16 vCPUs (AMD EPYC).", "RPBE single point, with a search for lower electronic states, in the DFT code, 7 runs (127 to 151 atoms): 19 to 43 s each on one H100.", "r²SCAN single point, with a search for lower electronic states, in the DFT code (150 atoms): 44 s on one H200.", "PBEsol single point, with a search for lower electronic states, in the DFT code (150 atoms): 24 s on one H200.", "RPBE single point, with a search for lower electronic states, in the DFT code (150 atoms): 27 s on one H200.", "r²SCAN relaxations of forms, paths and saddles in the DFT code, 5 runs (127 to 128 atoms): 593 to 1,480 s each on 8 vCPUs (AMD EPYC, Intel Xeon).", "r²SCAN single point, with a search for lower electronic states, in the DFT code (128 atoms): 387 s on 16 vCPUs (AMD EPYC).", "PBEsol single point, with a search for lower electronic states, in the DFT code (128 atoms): 217 s on 16 vCPUs (AMD EPYC).", "RPBE single point, with a search for lower electronic states, in the DFT code (128 atoms): 160 s on 16 vCPUs (AMD EPYC)."]}